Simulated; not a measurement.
{"material": "amorphous Fe₆₂B₂₈Si₁₀", "nominal_atomic_percent": {"B": 28.0, "Fe": 62.0, "Si": 10.0}, "how_its_cells_were_made": "The learned potential PET-OMat-S 1.0 cooled 4 melts of about 100 atoms (starting temperature 2200 to 2400 K) at 61 to 67 K/ps, with its pressure corrected to DFT's, to 45% of their starting temperature, and then to 300 K in a few ps. VASP, in r²SCAN at one k-point, with collinear spin from a ferromagnetic start, then relaxed each glass's atoms and volume at 0 K. So fast a quench leaves more disorder than a real glass has, and the composition may really crystallise or unmix.", "cell": "Number 2 of 4. One cell's values scatter about the glass's.", "atoms_in_the_cell": {"B": 28, "Fe": 62, "Si": 10}, "structure": {"method": "A learned potential's quench, relaxed in r²SCAN by VASP.", "cubic_cell_side_angstrom": 9.994, "positions_angstrom": {"B": [[2.37, 5.46, 2.46], [9.02, 6.53, 9.15], [0.01, 2.64, 7.44], [3.14, 6.26, 6.15], [1.28, 7.76, 8.06], [1.17, 1.74, 8.47], [4.56, 1.35, 9.62], [5.94, 1.64, 2.28], [2.74, 1.62, 9.46], [9.16, 3.45, 0.77], [0.17, 8.71, 7.05], [5.14, 9.36, 4.48], [6.39, 8.41, 1.51], [1.68, 4.66, 9.64], [1.31, 6.79, 2.73], [3.52, 8.56, 4.29], [9.28, 3.65, 4.51], [0.78, 7.05, 4.43], [2.7, 4.33, 1.04], [5.88, 2.22, 0.58], [1.1, 3.07, 4.6], [8.16, 8.62, 3.53], [6.15, 3.92, 7.76], [1.43, 5.96, 5.64], [1.74, 8.52, 9.62], [3.8, 9.25, 7.25], [9.17, 7.28, 0.76], [7.75, 6.92, 6.37]], "Fe": [[2.98, 6.57, 4.07], [6.31, 3.75, 2.09], [4.48, 4.02, 3.93], [9.24, 6.99, 2.93], [6.63, 9.82, 3.07], [1.85, 5.7, 7.68], [9.52, 0.23, 3.3], [3.31, 0.11, 5.51], [1.87, 9.78, 7.91], [1.75, 1.98, 6.42], [7.26, 7.64, 9.73], [0.96, 6.59, 9.74], [0.77, 5.04, 3.91], [9.66, 6.67, 7.2], [4.33, 5.19, 7.42], [2.52, 3.43, 8.14], [9.28, 8.24, 5.24], [9.07, 2.13, 9.16], [1.3, 2.77, 0.45], [8.55, 5.6, 5.08], [9.75, 4.44, 8.84], [0.3, 4.26, 6.29], [6.77, 7.86, 4.82], [1.9, 7.93, 6.07], [9.4, 0.58, 7.4], [2.71, 4.28, 5.58], [8.36, 9.04, 1.46], [2.33, 3.41, 2.88], [5.74, 0.14, 0.82], [4.58, 7.75, 5.93], [7.76, 0.21, 5.24], [9.54, 1.89, 5.37], [6.9, 6.66, 2.3], [3.93, 0.4, 2.96], [2.78, 7.32, 1.32], [7.78, 2.18, 3.57], [6.26, 5.45, 6.12], [4.89, 2.97, 6.36], [7.95, 3.16, 6.8], [5.62, 0.18, 6.39], [5.41, 9.34, 8.61], [1.66, 8.82, 3.59], [4.93, 7.58, 0.33], [7.27, 3.55, 9.59], [0.64, 0.46, 0.05], [0.72, 8.51, 1.46], [7.89, 1.57, 1.24], [7.6, 5.56, 8.07], [0.02, 2.66, 2.72], [3.25, 9.7, 0.5], [6.44, 1.72, 8.26], [0.59, 4.95, 1.48], [7.7, 8.72, 7.33], [5.58, 1.63, 4.4], [4.78, 8.08, 2.75], [3.34, 7.64, 8.4], [4.79, 3.54, 9.32], [4.38, 5.37, 1.9], [3.89, 2.33, 1.45], [8.32, 5.43, 0.71], [3.81, 1.27, 7.75], [9.61, 8.53, 9.07]], "Si": [[1.69, 0.93, 2.22], [6.7, 3.83, 4.66], [5.79, 7.12, 7.88], [3.22, 2.16, 4.59], [6.08, 5.48, 0.23], [3.55, 5.62, 9.59], [5.33, 6.14, 4.08], [8.5, 4.6, 2.83], [7.85, 0.07, 9.34], [0.92, 0.03, 5.44]]}}, "density": {"method": "The volume that VASP's r²SCAN gave after the learned potential's quench.", "known_error": "Against 31 measured amorphous metals it was 3% high on average, and its root-mean-square error in a change was 9%.", "g_per_cm3": 6.73}}